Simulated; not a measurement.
{"formula": "Mg2AgAu2", "space_group": "C2/m", "property": "orbital make-up of the electronic states", "method": {"name": "r²SCAN, with Löwdin's projections of the states", "program": "our DFT code", "known_error": "In our tests on 61 crystals, our DFT code and VASP agreed within 0.05 eV on a centre and 1 point on a share nine times in ten, but another choice of orbitals often changes a share by 10 to 60% of itself, and typically moves a centre by 0.1 eV, or by 0.3 for an early metal's d and 0.7 for a metal's p."}, "notes": ["Our DFT code projects the states on free atoms' orbitals, made orthogonal by Löwdin's method, and our own script averages over energy, so counts and shares are approximate.", "A shell's centre is the mean energy of the middle 80% of its filled states, over all its element's atoms, and its marks are the means around their 10% and 90% points. Its count includes its share of the bonds, so a formally empty shell has one too.", "Energies are from the Fermi level, and states are counted down to −12 eV. A shell may have gaps between its marks, so its centre is a mean and needn't be a level. Weight in a distant band can pull a mark far out, and the centre too.", "Densities of states are of both spins, and are converged to about 5%, except beside narrow peaks and in dips. Those at the Fermi level are averaged over about 0.1 eV, so beside a steep edge they take in its tail.", "These states are calculated without spin–orbit coupling, which would split Au 5d."], "caution": "Some of these results are doubtful; see the notes after them.", "values": {"filled_shells": {"Ag 4d": {"electrons_per_atom": 9.9, "centre_eV": -5.34, "lower_mark_eV": -6.3, "upper_mark_eV": -4.0}, "Au 5d": {"electrons_per_atom": 9.8, "centre_eV": -4.85, "lower_mark_eV": -6.2, "upper_mark_eV": -3.5}}, "states_at_the_fermi_level_per_eV_per_atom": 0.26, "mean_states_per_eV_per_atom_in_ranges_from_the_fermi_level": {"−1.5 to 0 eV": 0.27, "−0.3 to 0 eV": 0.26, "0 to 0.3 eV": 0.26, "0 to 1.5 eV": 0.25}, "shares_at_the_fermi_level_percent": {"Au 5d": 8, "Ag 4d": 2, "the rest": 90}, "states_at_the_fermi_level_per_eV_per_atom_of_its_element": {"Ag 4d": 0.026, "Au 5d": 0.049}}, "structure": {"cell": {"a": 7.717, "b": 4.747, "c": 5.252, "beta": 114.53}, "sites": [["Mg", "4i", 0.393, 0, 0.1967], ["Ag", "2a", 0, 0, 0], ["Au", "4i", 0.2087, 0, 0.6195]], "relaxed_in": "r²SCAN", "starting_structure": "a calculated one from the Alexandria database"}, "ground_state": {"method": "r²SCAN", "program": "our DFT code", "energy_above_hull_meV_per_atom": 100, "magnetic_order": "none"}, "notes_on_the_results": {"notes": ["Within 1.5 eV of the Fermi level the density of states, per eV and atom and averaged over about 0.1 eV, is highest (0.29) at −1.25 eV. Within 1.5 eV of the Fermi level it is lowest (0.19) at the upper end of that range.", "The rest of the states lies in shells that aren't named, such as most elements' outer s, or in no orbital, as between the atoms. At the Fermi level it is so large that the named shells are a poor description. Most metals' empty p shells aren't projected on, so their neighbours' counts and shares take in part of that weight."]}, "run_times": {"this_property": ["Our DFT code, r²SCAN single point with density of states (5 atoms, 648 k-points, 4,046-point k-mesh for the density of states): 31 s on 16 vCPUs (Intel Xeon)."]}}